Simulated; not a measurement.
{"formula": "SrCaF4", "space_group": "I4_1/amd", "property": "Bader charges", "method": {"name": "r²SCAN, with Bader's analysis of the density", "program": "our DFT code", "known_error": "In our tests on over 100 crystals, our DFT code's and VASP's mean charges of an element differed by 0.01 e in the median, and by about 0.3 e at most, in perchlorates, where our DFT code's match a calculation with all the electrons."}, "notes": ["A Bader charge is not an oxidation state: in a salt it's usually smaller, and in an alloy it also counts how the atoms share the space.", "Our own script averages the atoms' charges, and gives any maximum of the density on a bond between two like atoms of a non-metal or metalloid to those atoms.", "The remaining notes are on the crystal's structure and ground state.", "The gap of a halide in r²SCAN is typically 25 to 35% too narrow, by our tests."], "structure": {"origin_choice": 2, "cell": {"a": 5.629, "c": 11.193}, "sites": [["Sr", "4a", 0, 0.75, 0.125], ["Ca", "4b", 0, 0.25, 0.375], ["F", "16f", 0.2638, 0, 0]], "relaxed_in": "r²SCAN", "starting_structure": "a calculated one from the Alexandria database"}, "values": {"mean_charges_e": {"Sr": 1.71, "Ca": 1.7, "F": -0.85}, "mean_basin_volumes_Å3": {"Sr": 15.9, "Ca": 11.7, "F": 15.2}}, "ground_state": {"method": "r²SCAN", "program": "our DFT code", "energy_above_hull_meV_per_atom": 14, "magnetic_order": "none"}, "run_times": {"this_property": ["Our DFT code, r²SCAN single point with Bader charges (12 atoms, 245 k-points): 8 s on 4 vCPUs (AMD EPYC)."]}}